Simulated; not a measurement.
{"formula": "La2PdAg", "space_group": "P2_1/m", "property": "relaxed structure and formation energy", "method": {"name": "r²SCAN", "program": "dft", "known_error": "On alloys and other crystals with few anions or none in our tests, it missed measured formation enthalpies by 0.05 eV per atom and volumes by 1.5% on average. Its competing phases and elements may have used any of our builds. Put on one zero, their energies agreed within 0.13 meV per atom in nine of ten, but about one magnetic run in fifty ended in another state."}, "notes": ["A learned potential took the relaxation's first steps, and DFT finished it. No distortion of lower symmetry was looked for, except any that an order of spins or orbitals brings, so the crystal may be unstable against one.", "The hull is built from a list of measured and predicted phases of these elements, in the same method. Most of those were relaxed by a learned potential and then loosely by DFT, which in a few left the potential's cell as it was.", "In our tests the cohesive energies of 22 transition metals missed by 0.4 eV per atom on average, and a compound carries its elements' errors in proportion.", "The states at the Fermi level are averaged over about 0.1 eV.", "A label such as La1 counts that element's sites, in the structure's order.", "The formation energy is relative to double hcp La, fcc Pd (ferromagnetic in r²SCAN, unlike the real metal; the moments lower that metal by about 10 meV per Pd atom) and fcc Ag."], "caution": "Some of these results are doubtful; see the notes after them.", "values": {"formation_energy_eV_per_atom": -0.549, "energy_above_hull_meV_per_atom": 7, "cohesive_energy_eV_per_atom": 4.26, "band_gap_eV": 0.0, "states_at_fermi_level_per_eV_per_atom": 0.9, "unenhanced_sommerfeld_coefficient_mJ_per_K2_per_mol_of_atoms": 2.12, "density_g_per_cm3": 7.48, "volume_Å3_per_atom": 27.31, "magnetic_order": "none", "dimensions_of_bonding": 3, "is_polar": false, "nearest_neighbours_Å": {"Ag–Ag": 2.96, "La–Pd": 3.07}, "neighbours": {"La1": "4 Pd (1 at 3.07, 2 at 3.11 and 1 at 3.18 Å), 3 Ag (1 at 3.25 and 2 at 3.29 Å) and 7 La at 3.81 to 4.04 Å", "La2": "3 Pd (2 at 3.10 and 1 at 3.13 Å), 4 Ag (1 at 3.19, 1 at 3.26 and 2 at 3.29 Å) and 5 La (1 at 3.81, 2 at 3.87 and 2 at 4.04 Å)", "Pd": "7 La at 3.07 to 3.18 Å and 2 Pd at 3.11 Å", "Ag": "2 Ag at 2.96 Å and 7 La at 3.19 to 3.29 Å"}, "lowest_mixture_of_other_formulas": [{"formula": "LaPd", "space_group": "Cmcm", "share_of_atoms": 0.5, "formation_energy_eV_per_atom": -0.844, "structure_is_from": "the Materials Project"}, {"formula": "LaAg", "space_group": "Pnma", "share_of_atoms": 0.5, "formation_energy_eV_per_atom": -0.268, "structure_is_by_analogy": true}], "energy_above_that_mixture_meV_per_atom": 7}, "structure": {"cell": {"a": 5.952, "b": 4.788, "c": 8.131, "beta": 109.5}, "sites": [["La", "2e", 0.2242, 0.25, 0.1668], ["La", "2e", 0.2348, 0.25, 0.7008], ["Pd", "2e", 0.6772, 0.25, 0.0428], ["Ag", "2e", 0.6553, 0.25, 0.539]], "relaxed_in": "r²SCAN", "before_relaxation": {"source": "a guess, made by putting other elements into another crystal's structure, and relaxing or resizing it with learned potentials", "space_group": "P2_1/m", "cell": {"a": 6.104, "b": 4.587, "c": 8.239, "beta": 109.71}, "sites": [["La", "2e", 0.2263, 0.25, 0.1658], ["La", "2e", 0.2302, 0.25, 0.6986], ["Pd", "2e", 0.6739, 0.25, 0.0436], ["Ag", "2e", 0.6559, 0.25, 0.5407]]}}, "notes_on_the_results": {"notes": ["Learned potentials relaxed some other structures of this formula and put them higher, and DFT didn't calculate them, so one may still be lower.", "No lower state came from starting with parallel or opposed spins."]}, "run_times": {"relaxation_and_ground_state": ["The learned potential PET-MAD, first guess at the structure, which DFT may not use (8 atoms): 12 s on 4 vCPUs (AMD EPYC).", "r²SCAN single point, 15 runs (8 atoms): from 16 s (160 k-points, light settings) to 50 s (160 k-points, spin-polarised, light settings) on 4 vCPUs (AMD EPYC), summing to 8.1 min.", "r²SCAN single point, 3 runs: from 13 s (8 atoms, 420 k-points) to 31 s (16 atoms, 80 k-points, spin-polarised, light settings) on 16 vCPUs (AMD EPYC), summing to 63 s.", "r²SCAN relaxation (8 atoms, 200 k-points, 6 steps): 14 s on 16 vCPUs (AMD EPYC).", "r²SCAN single point with band energies (8 atoms, 210 k-points, bands at 311 k-points): 18 s on 16 vCPUs (AMD EPYC).", "Together these used 58 vCPU-minutes."]}}